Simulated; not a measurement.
{"formula": "Hf6Co7Al16", "space_group": "Fm-3m", "property": "electric field gradients and quadrupole couplings", "method": {"name": "r²SCAN", "program": "dft", "known_error": "In our tests on 74 crystals, none a known magnet or with a U, 83 quadrupole couplings lay typically 10% from the measured ones, but small ones can be far off, and in four salts with nearly degenerate d orbitals Fe's Mössbauer splittings were mostly 1.6 to 3 times too large."}, "notes": ["The gradients are for atoms at rest. Vzz is the tensor's principal value of largest size. A coupling is the size of eQVzz/h, for the isotope's tabulated quadrupole moment Q (Stone, IAEA, INDC(NDS)-0833, 2021). A site's number counts its element's sites in the structure's order.", "Spin–orbit coupling is left out, which can move the gradients at and beside Hf. In our tests it moved some heavy elements' by next to nothing, and Bi's in Bi₂Se₃ by over half.", "The gradients are those of the magnetic state, whose order, uneven filling of the orbitals or slight distortion can give a site a gradient or an asymmetry that the structure's symmetry forbids. Where it makes a site's atoms differ, the largest is given. An NQR line leaves out the hyperfine field of that order, which would split it.", "The remaining notes are on the crystal's structure and ground state.", "r²SCAN can give a metal moments that are too large, or that the real one lacks, and can choose the wrong order."], "values": {"sites": {"Hf": {"Vzz_1e21_V_per_m2": 18.7, "asymmetry": 0.0, "isotope": "177Hf", "quadrupole_coupling_size_MHz": 1523, "highest_NQR_line_MHz": 326}, "Co1": {"Vzz_1e21_V_per_m2": 0.0}, "Co2": {"Vzz_1e21_V_per_m2": 2.89, "asymmetry": 0.67, "isotope": "59Co", "quadrupole_coupling_size_MHz": 29.4, "highest_NQR_line_MHz": 6.0}, "Al1": {"Vzz_1e21_V_per_m2": 0.11, "asymmetry": 0.0, "Vzz_axis": "along ⟨111⟩ (towards a neighbouring Co)", "isotope": "27Al", "quadrupole_coupling_size_MHz": 0.392, "highest_NQR_line_MHz": 0.117}, "Al2": {"Vzz_1e21_V_per_m2": 1.62, "asymmetry": 0.0, "Vzz_axis": "along ⟨111⟩", "isotope": "27Al", "quadrupole_coupling_size_MHz": 5.73, "highest_NQR_line_MHz": 1.72}}}, "structure": {"cell": {"a": 11.923}, "sites": [["Hf", "24e", 0.3039, 0, 0], ["Co", "4a", 0, 0, 0], ["Co", "24d", 0, 0.25, 0.25], ["Al", "32f", 0.1183, 0.1183, 0.1183], ["Al", "32f", 0.3337, 0.3337, 0.3337]], "relaxed_in": "r²SCAN", "starting_structure": "a calculated one from the Materials Project"}, "ground_state": {"method": "r²SCAN", "program": "dft", "energy_above_hull_meV_per_atom": 0, "magnetic_order": "ferrimagnetic"}, "notes_on_the_results": {"notes": ["By Löwdin's projections, Al1's p orbital along the axis of Vzz holds 0.73 electrons, and the two across it 0.81 each on average; Al2's p orbital along the axis of Vzz holds 0.79 electrons, and the two across it 0.83 each on average. These counts move charge from anions to cations, so they compare only between sites with like neighbours, and to about 0.03 electron. In our tests an imbalance of under 0.2 electron followed the gradient poorly.", "At Hf and Co2, a coarser mesh of k-points may change the gradient by up to a quarter, or by 0.04 × 10²¹ V/m² where it is small."]}, "run_times": {"this_property": ["r²SCAN single point with electric field gradients, 2 runs (29 atoms, spin-polarised): 34 s (5×5×5 k-mesh) and 36 s (6×6×6 k-mesh) on 16 vCPUs (AMD EPYC).", "r²SCAN single point (29 atoms, 6×6×6 k-mesh, spin-polarised): 49 s on 16 vCPUs (AMD EPYC).", "Together these used 32 vCPU-minutes."]}}